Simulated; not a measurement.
{"formula": "Ti2Pd2GaSb", "space_group": "I-42d", "property": "large polarons", "method": {"name": "r²SCAN, by Fröhlich's model and Feynman's solution of it, from the band masses, the Born charges and the vibrations at Γ", "program": "dft", "known_error": "In our tests on six simple semiconductors and halides, the electrons' coupling lay within 20% of the value that follows from measurements in five (listed by Devreese, arXiv:cond-mat/0004497) and was half of it in CuCl (whose measured phonon we took from memory), and holes, edges of d or f bands and compounds of Pb, Bi or Po weren't tested."}, "notes": ["Spin–orbit coupling is left out. Where an edge is made of the levels of Sb, other than s levels, it can change that carrier's mass severalfold, and the other values change with the mass.", "Masses are in electron masses, at the polar phonons' energy from each band edge, and α is the Fröhlich coupling. The model leaves out short-range forces, which can trap a carrier whatever its α.", "Here k is in the reciprocal vectors of the cell that is given.", "The remaining notes are on the crystal's structure and ground state.", "In an intermetallic compound, boride, carbide or silicide of a transition metal, the gap in r²SCAN can be too wide as well as too narrow."], "caution": "Some of these results are doubtful; see the notes after them.", "structure": {"cell": {"a": 6.068, "c": 12.092}, "sites": [["Ti", "8c", 0, 0, 0.2438], ["Pd", "8d", 0.242, 0.25, 0.125], ["Ga", "4a", 0, 0, 0], ["Sb", "4b", 0, 0, 0.5]], "relaxed_in": "r²SCAN", "starting_structure": "a calculated one from the Open Quantum Materials Database"}, "values": {"electron_frohlich_coupling": null, "electron_polaron_binding_meV": null, "electron_polaron_mass_m_e": null, "hole_frohlich_coupling": 0.254, "hole_polaron_binding_meV": 7.8, "hole_polaron_mass_m_e": 1.5, "mean_longitudinal_polar_phonon_meV": 30}, "ground_state": {"method": "r²SCAN", "program": "dft", "energy_above_hull_meV_per_atom": 8, "magnetic_order": "none"}, "notes_on_the_results": {"notes": ["ε∞ is 21.90 and ε₀ is 27.3, and 1/ε∞ − 1/ε₀, as a mean over directions, is 0.00896. The longitudinal polar modes that screen most lie between 28 and 34 meV.", "Electrons, at Γ: the conductivity mass is 1.0, and α uses ⟨√m⟩² = 1.0. Summed over the polar modes, α is 0.19, and with a mean phonon of 30 meV the length √(ħ/2mω) is 10.9 Å. The polaron is bound by 5.9 meV, and its mass is 1.1. None of these numbers for the electrons counts as a value, since in r²SCAN another valley at the zone-boundary point k = (0, 0, 1), or a flat stretch of the band, lies within 0.05 eV of their edge, and the model leaves that out.", "Holes, at Γ: the conductivity mass is 1.4, and α uses ⟨√m⟩² = 1.8, over 3 bands. Summed over the polar modes, α is 0.25, and with a mean phonon of 31 meV the length √(ħ/2mω) is 8.3 Å. The polaron is bound by 7.8 meV, and its mass is 1.5. By direction and band, the masses run from about 0.38 to 10 or more, so one mass stands for them only roughly.", "Each band within 0.12 eV of an edge is calculated out to 0.4 Å⁻¹ from it, and interpolated smoothly between the calculated directions. The conductivity mass is from the carriers' mean squared speed in those bands, by Boltzmann's weights. Their kT is set to two fifths of the phonons' energy, so that a parabolic band's current would be carried at that energy.", "For the coupling and the range of masses, a band is taken as a parabola in each direction, which understates α and the polaron's mass where it flattens further out. Where it doesn't reach the phonons' energy, the parabola is fitted where it comes nearest to that, and is rough. In the coupling, a split-off band counts by its Boltzmann factor at 300 K, or is left out if it's over 0.04 eV away and flat in some direction. A polaron's mass is the conductivity mass times the factor that Feynman's whole solution gives for the ellipsoid that best fits its band.", "With so narrow a calculated gap, ε∞ and a light band's mass can be far off, and the polarons' values with them."]}, "run_times": {"this_property": ["r²SCAN DFPT Γ-point phonons, permittivity and Born charges with their ground state (12 atoms, 200 k-points, further k-points of its own for the field's response): 2.3 min on 16 vCPUs (Intel Xeon).", "r²SCAN single point with band energies, 4 runs (12 atoms, 5×5×5 k-mesh): from 21 s (bands at 3 k-points) to 45 s (bands at 49 k-points) on 4 vCPUs (Intel Xeon), summing to 1.9 min.", "r²SCAN single point with band energies (12 atoms, 5×5×5 k-mesh, bands at 169 k-points): 62 s on 4 vCPUs (Intel Xeon).", "Together these used 48 vCPU-minutes."]}}